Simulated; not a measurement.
{"formula": "SrMgZnGa2", "space_group": "I-4m2", "property": "relaxed structure and formation energy", "method": {"name": "r²SCAN", "program": "dft", "known_error": "On alloys and other crystals with few anions or none in our tests, it missed measured formation enthalpies by 0.05 eV per atom and volumes by 1.5% on average. Its competing phases and elements may have used any of our builds. Put on one zero, their energies agreed within 0.13 meV per atom in nine of ten, but about one magnetic run in fifty ended in another state."}, "notes": ["A learned potential took the relaxation's first steps, and DFT finished it. No distortion of lower symmetry was looked for, except any that an order of spins or orbitals brings, so the crystal may be unstable against one.", "The hull is built from a list of measured and predicted phases of these elements, in the same method. Most of those were relaxed by a learned potential and then loosely by DFT, which in a few left the potential's cell as it was.", "The states at the Fermi level are averaged over about 0.1 eV.", "Our list of phases has no other structure of this formula, so none was compared."], "structure": {"cell": {"a": 4.413, "c": 11.246}, "sites": [["Sr", "2a", 0, 0, 0], ["Mg", "2c", 0, 0.5, 0.25], ["Zn", "2d", 0, 0.5, 0.75], ["Ga", "4e", 0, 0, 0.3881]], "relaxed_in": "r²SCAN", "before_relaxation": {"source": "a calculated one from the Open Quantum Materials Database", "space_group": "I-4m2", "cell": {"a": 4.427, "c": 11.275}, "sites": [["Sr", "2a", 0, 0, 0], ["Mg", "2c", 0, 0.5, 0.25], ["Zn", "2d", 0, 0.5, 0.75], ["Ga", "4e", 0, 0, 0.3867]]}}, "values": {"formation_energy_eV_per_atom": -0.394, "energy_above_hull_meV_per_atom": 24, "cohesive_energy_eV_per_atom": 2.52, "band_gap_eV": 0.0, "states_at_fermi_level_per_eV_per_atom": 0.36, "unenhanced_sommerfeld_coefficient_mJ_per_K2_per_mol_of_atoms": 0.84, "density_g_per_cm3": 4.8, "volume_Å3_per_atom": 21.9, "magnetic_order": "none", "dimensions_of_bonding": 3, "is_polar": false, "nearest_neighbours_Å": {"Ga–Ga": 2.52, "Mg–Ga": 2.7, "Zn–Ga": 2.7, "Sr–Ga": 3.36}, "neighbours": {"Sr": "8 Ga at 3.36 Å, 4 Mg at 3.57 Å and 4 Zn at 3.57 Å", "Mg": "4 Ga at 2.70 Å, 4 Zn at 3.12 Å and 4 Sr at 3.57 Å [distorted cuboctahedron]", "Zn": "4 Ga at 2.70 Å, 4 Mg at 3.12 Å and 4 Sr at 3.57 Å [distorted cuboctahedron]", "Ga": "1 Ga at 2.52 Å, 2 Mg at 2.70 Å, 2 Zn at 2.70 Å and 4 Sr at 3.36 Å"}, "lowest_mixture_of_other_formulas": [{"formula": "SrGa2", "space_group": "P6/mmm", "share_of_atoms": 0.45, "formation_energy_eV_per_atom": -0.602, "structure_is_from": "the Materials Project"}, {"formula": "MgZn2", "space_group": "P6_3/mmc", "share_of_atoms": 0.3, "formation_energy_eV_per_atom": -0.165, "structure_is_from": "the Materials Project"}, {"formula": "SrMg2Ga2", "space_group": "I4/mmm", "share_of_atoms": 0.25, "formation_energy_eV_per_atom": -0.39, "structure_is_from": "OQMD"}], "energy_above_that_mixture_meV_per_atom": 24}, "notes_on_the_results": {"notes": ["The formation energy is relative to fcc Sr (ferromagnetic in r²SCAN, unlike the real metal; the moments lower that metal by about 8 meV per Sr atom), hcp Mg, hcp Zn and α-Ga.", "No moments survive from a start with parallel spins."]}, "run_times": {"relaxation_and_ground_state": ["The learned potential PET-MAD, first guess at the structure, which DFT may not use (5 atoms): 10 s on 4 vCPUs (AMD EPYC).", "r²SCAN single point, 4 runs (5 atoms): from 7 s (288 k-points, light settings) to 13 s (864 k-points) on 4 vCPUs (AMD EPYC), summing to 38 s.", "r²SCAN relaxation (5 atoms, 400 k-points, 4 steps): 13 s on 4 vCPUs (AMD EPYC).", "r²SCAN relaxation (5 atoms, 864 k-points, 3 steps): 9 s on 16 vCPUs (AMD EPYC).", "r²SCAN single point with band energies (5 atoms, 400 k-points, bands at 184 k-points): 20 s on 4 vCPUs (AMD EPYC).", "Together these used 7.8 vCPU-minutes."]}}